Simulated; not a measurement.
{"formula": "CeNi2Si2", "space_group": "I4/mmm", "property": "Bader charges", "method": {"name": "r²SCAN, with Bader's analysis of the density", "program": "our DFT code", "known_error": "In our tests on over 100 crystals, our DFT code's and VASP's mean charges of an element differed by 0.01 e in the median, and by about 0.3 e at most, in perchlorates, where our DFT code's match a calculation with all the electrons."}, "notes": ["A Bader charge is not an oxidation state: in a salt it's usually smaller, and in an alloy it also counts how the atoms share the space.", "Our own script averages the atoms' charges, and gives any maximum of the density on a bond between two like atoms of a non-metal or metalloid to those atoms.", "Electrons between the atoms, as in an electride, count as an atom's unless the density has a maximum there.", "The remaining notes are on the crystal's structure and ground state.", "A real form can lie above another if it is made at high pressure or temperature. DFT can also misrank two forms, as r²SCAN puts rutile above anatase, and hcp Co above bcc.", "r²SCAN leaves the 4f electron of trivalent Ce at the Fermi level, which can make an insulator a metal. A partly filled 4f shell has several states in r²SCAN, and a calculation can end in one that is up to 0.1 eV per atom above the lowest.", "r²SCAN can give a metal moments that are too large, or that the real one lacks, and can choose the wrong order."], "caution": "The crystal's structure or ground state is in some doubt; see the notes after the results.", "structure": {"cell": {"a": 4.031, "c": 9.452}, "sites": [["Ce", "2a", 0, 0, 0], ["Ni", "4d", 0, 0.5, 0.25], ["Si", "4e", 0, 0, 0.3704]], "relaxed_in": "r²SCAN", "starting_structure": "a measured one from the Crystallography Open Database"}, "values": {"mean_charges_e": {"Ce": 1.54, "Ni": -0.54, "Si": -0.23}, "mean_basin_volumes_Å3": {"Ce": 18.6, "Ni": 13.7, "Si": 15.4}}, "ground_state": {"method": "r²SCAN", "program": "our DFT code", "energy_above_hull_meV_per_atom": 15, "magnetic_order": "ferromagnetic"}, "notes_on_the_results": {"notes": ["The remaining notes are on the crystal's structure and ground state.", "The crystal lies 15 meV per atom above another structure of this formula, one built by analogy with a form of CePt₂Si₂, in space group P4/nmm."]}, "run_times": {"this_property": ["Our DFT code, r²SCAN single point with Bader charges (5 atoms, 1,152 k-points, spin-polarised): 1.8 min on 4 vCPUs (AMD EPYC)."]}}